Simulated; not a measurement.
{"formula": "HfTaSn", "space_group": "I4/mmm", "property": "electric field gradients and quadrupole couplings", "method": {"name": "r²SCAN", "program": "dft", "known_error": "In our tests on 74 crystals, 83 quadrupole couplings of various elements lay typically 10% from the measured ones, and within 25% four times in five, though small ones can be far off."}, "notes": ["The gradients are for atoms at rest. Vzz is the tensor's principal value of largest size. A coupling is the size of eQVzz/h, for the isotope's tabulated quadrupole moment Q (Stone, IAEA, INDC(NDS)-0833, 2021).", "Spin–orbit coupling is left out, which can move the gradients at and beside Hf, Ta and Sn. In our tests it moved some heavy elements' by next to nothing, and Bi's in Bi₂Se₃ by over half."], "caution": "Some of these results are doubtful; see the notes after them.", "values": {"sites": {"Hf": {"Vzz_1e21_V_per_m2": -18.4, "asymmetry": 0.0, "Vzz_axis": "along c (towards a neighbouring Sn)", "isotope": "177Hf", "quadrupole_coupling_size_MHz": 1498, "highest_NQR_line_MHz": 321}, "Ta": {"Vzz_1e21_V_per_m2": -16.1, "asymmetry": 0.08, "isotope": "181Ta", "quadrupole_coupling_size_MHz": 1234, "highest_NQR_line_MHz": 264}, "Sn": {"Vzz_1e21_V_per_m2": -2.84, "asymmetry": 0.0}}}, "structure": {"cell": {"a": 4.055, "c": 15.171}, "sites": [["Hf", "4e", 0, 0, 0.1679], ["Ta", "4c", 0, 0.5, 0], ["Sn", "4e", 0, 0, 0.3604]], "relaxed_in": "r²SCAN", "starting_structure": "a calculated one from the Alexandria database"}, "ground_state": {"method": "r²SCAN", "program": "dft", "energy_above_hull_meV_per_atom": 11, "magnetic_order": "none"}, "notes_on_the_results": {"notes": ["At Ta and Sn, a coarser mesh of k-points may change the gradient by up to a quarter, or by 0.04 × 10²¹ V/m² where it is small."]}, "run_times": {"this_property": ["r²SCAN single point with electric field gradients (6 atoms, 3,087 k-points): 11 s on 16 vCPUs (AMD EPYC).", "r²SCAN single point with electric field gradients (6 atoms, 1,728 k-points): 22 s on 4 vCPUs (AMD EPYC).", "Together these used 4.4 vCPU-minutes."]}}